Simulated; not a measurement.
{"formula": "Sr2AlRuO6", "space_group": "Fm-3m", "property": "quasiparticle band gap", "method": {"name": "G₀W₀ from r²SCAN, without phonons or spin–orbit coupling", "program": "VASP 6.6.1", "known_error": "We have no test on such magnets, and in our tests on 16 magnetic insulators of 3d metals, G₀W₀ from r²SCAN missed the measured gap, mostly an optical one, by 0.35 eV on average and by 1.1 at worst, and was usually too narrow."}, "notes": ["Whether the gap is direct is judged in the zone of the magnetic cell, which is twice as large as the crystal's primitive cell and folds its bands.", "Spin–orbit coupling on Ru could move the gap by tenths of an eV or more, either way.", "VASP gives the quasiparticle levels, in the ground state's magnetic order, and our own scripts extrapolate them in k-points and basis and interpolate them between k-points.", "The remaining notes are on the crystal's structure and ground state.", "r²SCAN can choose the wrong magnetic order, or give one to a crystal that really has none."], "caution": "The crystal's structure or ground state is in some doubt; see the notes after the results.", "structure": {"cell": {"a": 7.695}, "sites": [["Sr", "8c", 0.25, 0.25, 0.25], ["Al", "4a", 0, 0, 0], ["Ru", "4b", 0.5, 0.5, 0.5], ["O", "24e", 0.2471, 0, 0]], "relaxed_in": "r²SCAN", "starting_structure": "a calculated one from the Alexandria database"}, "values": {"band_gap_eV": 1.61, "gap_type": "indirect", "least_direct_gap_eV": 1.93, "numerical_error_eV": 0.17, "band_gap_with_spin_orbit_eV": null, "band_gap_in_r²SCAN_eV": 0.6, "quasiparticle_weight_at_valence_top": 0.71, "quasiparticle_weight_at_conduction_bottom": 0.71}, "ground_state": {"method": "r²SCAN", "program": "our DFT code", "energy_above_hull_meV_per_atom": 0, "band_gap_eV": 0.6, "magnetic_order": "antiferromagnetic"}, "notes_on_the_results": {"notes": ["By their charge within the atoms' spheres, the states at the top are 47% O p and 39% Ru d, and those at the bottom 65% Ru d and 14% O p. In these runs r²SCAN's own gap is 0.60 eV. The electrons' permittivity ε∞, in the RPA on r²SCAN's orbitals, is 6.7 on the finest mesh, and 6.0 on the one before. The quasiparticles' weights Z are 0.71 at the top and 0.71 at the bottom.", "Convergence: meshes of 4 and 8 k-points, with the screening and the empty bands cut off at 100 eV, put the two edge states 1.55 eV apart. Extrapolating the mesh changes that by +0.03 eV, and extrapolating the basis by +0.03 eV. These steps are numerical, and only their sum is G₀W₀'s gap. The basis's effect was found on a coarse mesh, in the chemical cell with parallel spins, with cutoffs of up to 400 eV, and carried to these states by a fit on their orbitals. The gap's numerical error is about ±0.17 eV, mostly from the basis.", "With spin–orbit coupling and the spins along c, the gap is 1.65 eV. The shifts are those of like states in self-consistent r²SCAN+U, at the edges' k-points and others near them in energy. That run has a U of 4 eV, starts from the collinear filling of the d orbitals, and tries no other. These values with the coupling are unsure, since on Ru the coupling may be strong enough to reorder a shell or to bring another level to the gap, which such shifts would miss.", "The remaining notes are on the crystal's structure and ground state.", "The ground state leaves out spin–orbit coupling, which is strong on Ru, and can change or remove the moments, and with them the order and any gap."]}, "run_times": {"this_property": ["VASP, G₀W₀@r²SCAN quasiparticle energies with their ground state, 4 runs (spin-polarised): from 77 s (10 atoms, 4 k-points, 304 bands, 100 eV screening cutoff) to 18 min (20 atoms, 2×2×2 k-mesh, 592 bands, 100 eV screening cutoff) on 16 vCPUs, summing to 37 min.", "VASP, G₀W₀@r²SCAN quasiparticle energies with their ground state (10 atoms, 4 k-points, 2,112 bands, 400 eV screening cutoff, spin-polarised): 21 min on 32 vCPUs (Intel Xeon).", "VASP, r²SCAN+U band energies with and without spin–orbit coupling, including ground states in r²SCAN and r²SCAN+U (20 atoms, 2 k-points, spin-polarised): 9.3 min on 16 vCPUs (AMD EPYC).", "Together these used 24 vCPU-hours."]}}